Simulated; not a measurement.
{"formula": "EuTl2", "space_group": "P6_3/mmc", "property": "magnetic ground state among collinear orders", "method": {"name": "r²SCAN", "program": "dft", "known_error": "On compounds whose moments are Eu's in our tests, it told rightly whether a magnet has a net moment or is an antiferromagnet in 40 of 65, gave a net moment to 25 of the 51 antiferromagnets, and gave moments to all 6 that have no magnetic order. Its competing phases and elements may have used one too. Put on one zero, their energies agreed within 0.13 meV per atom in nine of ten, but about one magnetic run in fifty ended in another state."}, "notes": ["The moments are spins alone, and a site's is that within a sphere whose radius is about 0.4 of its atom's shortest bond.", "The values with spin–orbit coupling rest on a further run, with no atom moved and the spins started along c. All the others leave it out.", "r²SCAN puts Eu's filled 4f levels too high, which narrows the gap of a compound of divalent Eu or closes it, and its volume can be 5% too small.", "r²SCAN can choose the wrong magnetic order in a metal."], "caution": "Some of these results are doubtful; see the notes after them.", "structure": {"cell": {"a": 5.083, "c": 8.076}, "sites": [["Eu", "2b", 0, 0, 0.25], ["Tl", "4f", "1/3", "2/3", 0.0487]], "relaxed_in": "r²SCAN", "starting_structure": "a measured one from the Crystallography Open Database"}, "values": {"magnetic_order": "antiferromagnetic", "kind_of_order_is_decided_in_this_method": true, "net_moment_μB_per_formula_unit": 0.0, "site_moments_μB": {"Eu": [6.95, -6.95]}, "with_spin_orbit": {"sizes_of_spin_moments_μB": {"Eu": 6.9}}, "without_it_on_the_same_k_points": {"sizes_of_spin_moments_μB": {"Eu": 6.94}}, "list_of_orders": [{"order": "the ground state's order (spins opposed in none of the Eu–Eu pairs at 4.02 Å and 2/3 at 5.09 Å)", "energy_meV_per_magnetic_atom": -3.7}, {"order": "parallel spins", "energy_meV_per_magnetic_atom": 0}, {"order": "spins opposed in half of the Eu–Eu pairs at 4.02 Å and none at 5.09 Å", "energy_meV_per_magnetic_atom": 2.8}, {"order": "spins opposed in half of the Eu–Eu pairs at 4.02 Å and 2/3 at 5.09 Å", "energy_meV_per_magnetic_atom": 5.9}, {"order": "spins opposed in all of the Eu–Eu pairs at 4.02 Å and 2/3 at 5.09 Å", "energy_meV_per_magnetic_atom": 10.7}]}, "ground_state": {"method": "r²SCAN", "program": "dft", "energy_above_hull_meV_per_atom": 0}, "notes_on_the_results": {"notes": ["By their coarse meshes of k-points, the list's energies can be several meV off.", "Learned potentials relaxed some other structures of this formula and put them higher, and DFT didn't calculate them, so one may still be lower.", "Spins are parallel out to 4.04 Å, and opposed in 2/3 of the Eu–Eu pairs at 5.08 Å and in 2/3 at 6.49 Å. The spins form alternating (100) layers, 4.4 Å apart.", "This is the lowest state found from six collinear starts. The list's distances and energies, per Eu, are from rougher runs with fewer k-points, on the structure relaxed from parallel spins. With the two compared states relaxed and with the full k-points, this state lies 4.9 meV per Eu below parallel spins. The list leaves out further states, from +14.1 up.", "Spin–orbit coupling takes the ground state's density of states at the Fermi level from 0.20 to 0.26 per eV per atom."]}}